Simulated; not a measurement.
{"formula": "Fr2TlF3", "space_group": "Cmcm", "property": "spin–orbit splittings at the band edges", "method": {"name": "r²SCAN with spin–orbit coupling", "program": "dft", "known_error": "In our tests on 11 semiconductors with no atom heavier than tellurium, r²SCAN's split-off energies were typically 5% under the measured ones (in Carrier and Wei, arXiv:cond-mat/0403409), while its gaps are usually too narrow, and its spin splittings have had only one test against measurement (Sakano et al., arXiv:1205.3005)."}, "notes": ["The bands, and so the gap, were made self-consistent with spin–orbit coupling, with no atom moved.", "The crystal has an inversion, which with time reversal keeps every level twofold, so no band's spins are split.", "Coordinates of k are in the reciprocal axes of the conventional cell.", "The remaining notes are on the crystal's structure and ground state.", "Nearly all the compounds of Fr from which the hull is built are copies of like elements' compounds, so a missing competing phase is likelier than usual.", "Without spin–orbit coupling, the gap in r²SCAN of a halide of Tl or Pb is typically about 10% too narrow.", "With spin–orbit coupling a gap in r²SCAN is usually too narrow, so it needn't be nearer the real one than the gap without."], "structure": {"cell": {"a": 16.421, "b": 6.239, "c": 6.284}, "sites": [["Fr", "8g", 0.155, 0.2274, 0.25], ["Tl", "4c", 0, 0.7106, 0.25], ["F", "4a", 0, 0, 0], ["F", "8g", 0.1613, 0.7377, 0.25]], "relaxed_in": "r²SCAN", "starting_structure": "a guess, made by putting other elements into another crystal's structure, with its cell estimated from like compounds, by learned potentials and a fit to DFT's volumes"}, "values": {"r²SCAN_gap_without_the_coupling_eV": 3.07, "r²SCAN_gap_with_the_coupling_eV": 2.89, "valence_top_at": "zone-boundary point k = (1, 0, 0)", "conduction_bottom_at": "Γ", "valence_spin_splitting_meV": 0, "valence_spin_splitting_coefficient_α_eV_Å": 0, "conduction_spin_splitting_meV": 0, "conduction_spin_splitting_coefficient_α_eV_Å": 0}, "ground_state": {"method": "r²SCAN", "program": "dft", "energy_above_hull_meV_per_atom": 0, "magnetic_order": "none"}, "notes_on_the_results": {"notes": ["Without the coupling, neither edge is a threefold level that lies clear of the other bands, so no split-off energy is given.", "The remaining notes are on the crystal's structure and ground state.", "The crystal's relaxation began in space group Cmc2_1 with 12 atoms in the primitive cell, and ended within 0.03 Å of the higher symmetry of space group Cmcm."]}, "run_times": {"this_property": ["r²SCAN+SOC single point with band energies (12 atoms, 36 k-points, with a search for the band edges over many further k-points): 4.5 min on 16 vCPUs (Intel Xeon)."]}}